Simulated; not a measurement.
{"formula": "Cs2LiVCl6", "space_group": "P-3m1", "property": "magnetocrystalline anisotropy and orbital moments", "method": {"name": "r²SCAN with spin–orbit coupling, in the projected form, by second variation", "program": "dft", "known_error": "Our tests hardly cover such a crystal, and so don't give its error. r²SCAN has no unique form for spins that can tilt. On 60 random magnets with small cells, in the DFT code but with older PAW data and coarser k-meshes, the spin–orbit part in its multicollinear form, which we trust less, differed from the projected form's by a median of 21%, and had the other sign for 6. In the projected form, second variation came within 10% of self-consistent runs for 56 of the 58 of those that had both."}, "notes": ["These values belong to the calculated collinear order, which may well not be the real one, and another order would have others.", "Spin–orbit coupling is added to the collinear state by second variation. In r²SCAN the spin moments within atomic spheres are V ±1.72 μB. This calculation leaves out the U, so its moments and gap differ from the ground state's. Without spin–orbit coupling, and on a rough k-mesh, the gap is about 1.1 eV.", "The anisotropy is for 0 K, and includes the dipolar energy. We haven't tested the orbital moments against measurements.", "The remaining notes are on the crystal's structure and ground state.", "In our tests on five chlorides and bromides, the gap in r²SCAN with a U was up to 1.5 eV too narrow.", "r²SCAN+U+rVV10 can choose the wrong magnetic order, or give one to a crystal that really has none."], "caution": "Some of these results are doubtful; see the notes after them.", "structure": {"cell": {"a": 7.132, "c": 5.997}, "sites": [["Cs", "2d", "1/3", "2/3", 0.2432], ["Li", "1a", 0, 0, 0], ["V", "1b", 0, 0, 0.5], ["Cl", "6i", 0.157, 0.843, 0.7346]], "relaxed_in": "r²SCAN+U+rVV10 (U = 1 eV on V)", "starting_structure": "a calculated one, made by putting other elements into a structure from the Materials Project or the Crystallography Open Database and relaxing it with the learned potential PET-OMat"}, "values": {"anisotropy_constant_MJ_per_m3": 0.0028, "anisotropy_energy_meV_per_magnetic_atom": 0.0046, "hard_axis": "[−0.96 1 0.35]", "direction_is_clear_of_the_known_error": false, "orbital_moments_μB": {"spins along [0.01 −0.16 1]": {"V": -0.034}, "spins along [1 0.97 0.09]": {"V": -0.033}}}, "ground_state": {"method": "r²SCAN+U+rVV10", "program": "dft", "energy_above_hull_meV_per_atom": 0, "magnetic_order": "antiferromagnetic"}, "notes_on_the_results": {"notes": ["In the calculated order, spins are opposed in all of the V–V pairs at 6.00 Å and in all at 7.12 Å. The real crystal's pattern can be another.", "These values may be far off, even in sign, since it is an insulator whose V has 2 of one spin's d orbitals, and none of the other's, over 80% full.", "The easiest direction comes out as [0.01 −0.16 1]. Spins along [1 0.97 0.09] cost 0.0046 meV per magnetic atom more, and along [−0.96 1 0.35], the hardest, 0.1540. The barrier between the first two is K = 0.0028 MJ/m³. K is less than semilocal functionals usually miss by in an insulator, so which direction is easier isn't settled.", "In meV per magnetic atom, the energy along [1 0.97 0.09] less that along [0.01 −0.16 1] is made of +0.0055 from spin–orbit coupling in second variation and −0.0009 from the dipolar fields between the atoms (without a sample's shape). Half the change in each element's spin–orbit energy is Cs −0.0028, Li +0.0000, V +0.0099, Cl −0.0015. That splits what two elements cause together equally between them, and would add up to the first part if second order were exact.", "Orbital moments are means over a site's atoms, projected on orthogonalised (Löwdin) atomic orbitals, in second variation, and positive where parallel to the atom's spin.", "The dipolar part is summed over the spin density of the run without spin–orbit coupling. It leaves out each atom's field on itself, taking an atom to be all the points that lie nearest to it.", "In its projected form, r²SCAN sees the spin density only along the direction that is being tested, so a tilt of the spins away from that direction has no exchange field.", "The finest k-mesh has 144 points, with a smearing of 0.05 eV. The directions are compared by their free energies at that smearing. The PAW data and the cutoff, of 429 eV, are the defaults of the DFT code."]}, "run_times": {"this_property": ["r²SCAN single point (20 atoms, 18 k-points, spin-polarised): 17 s on 8 vCPUs (Intel Xeon).", "NumPy and SciPy, dipolar sum over the spin density: 8 s on 8 vCPUs (Intel Xeon).", "r²SCAN single point with force-theorem magnetic anisotropy, continued from the converged state, 2 runs (20 atoms, 18 k-points, spin-polarised): 34 s and 1.9 min (144-point k-mesh for the non-self-consistent bands) on 8 vCPUs (Intel Xeon).", "Together these used 23 vCPU-minutes."]}}